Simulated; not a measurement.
{"film": "amorphous Ga₂O₃", "defect": "an oxygen vacancy", "method": "Plane-wave PAW DFT in VASP 6.6.1, with the potentials In_d, Ga_d_GW, Zn, O and H, at 450 eV, in a periodic amorphous cell of about 72 metal atoms, made self-consistent at the one k-point (¼, ¼, ¼). Each run begins with a rough one in PBEsol, which in a charged cell gives a BRMIX warning, as it starts from neutral atoms. Every run is a single point at a structure that r²SCAN relaxed in our DFT code, in a cell that a learned potential had quenched. A defect's structure is a minimum from a search about one site. It needn't be the lowest there, nor its charge the stable one. The cell has one defect for about 100 O, and a uniform background cancels any charge. Its O are matched to the perfect film's by the least movement, which also names any vacant site, and a distance from the defect is from the nearest of that site and its H. r²SCAN and LAK are meta-GGAs, and HSE06 is a screened hybrid. A shift is a core electron's binding energy, as XPS sees it, less its element's mean in the perfect cell. An initial-state shift has no hole, and is that of the depth of r²SCAN's 1s level, for the metals too. A shift with the hole comes from the cost in total energy of taking an electron from one atom's O 1s, In 3d, Ga 2p or Zn 2p shell and out of the cell, while the valence electrons relax, without spin, and the atoms and the other core electrons are held. That cost less the 1s level's depth is set against its mean over eight O, or two atoms of that metal, drawn at random from the perfect cell, and the difference is added to the initial-state shift. A defect's cell is aligned with the perfect one on the levels of the half of the atoms that lie furthest from the defect. The atoms described are any hydroxyl's O, the nearest metal to any H on metal and, where electrons are trapped, the nearby metal or pair of metals whose spheres gain most s electrons in r²SCAN. Beside an H, those must also match the metals that hold the electrons in our DFT code. If that leaves no O or no metal, the most changed one is added, which is that within 4 Å whose 1s level the defect moves most, up or down. In, Ga and Zn count as bonded to O within 2.65, 2.35 and 2.5 Å, and to H within 2.45, 2.2 and 2.25, and H to O within 1.3.", "film's_making": "The film is modelled by 8 cubic, periodic and stoichiometric cells of 180 atoms, with no surface and no hydrogen of their own. A learned potential cooled each from a melt, at 10 K/ps from 1,900 to 700 K, at no pressure. r²SCAN relaxed the cells to zero pressure, though a cube keeps a shear stress of about 1 GPa, and aged them: it put a vacancy (neutral, and +2) or a proton at each O, or a hydride beside each metal atom, relaxed, undid that and relaxed again, and kept any form that was over 0.04 eV lower with no O–O or metal–metal bond. A wider search can still find lower ones. A sputtered or ALD film isn't made so, and its structure may differ.", "known_errors": "An initial-state shift can have the wrong sign beside a defect: in our first 450 or so defects, r²SCAN's hole added 0.4 to 1.0 eV at a hydroxyl, and took 0.3 to 1.0 eV from a metal with trapped electrons, 0.2 ± 0.1 from a hydride's metal and 0.1 ± 0.2 from an O beside a vacancy. Beside a charged defect that was alone, with no free carriers, the shifts would be roughly 0.2 eV higher for each positive charge and lower for each negative one, which can be 100% of them, and that isn't added. The few drawn atoms leave the zero of the shifts with a hole unsure by about 0.04 eV, or 8% of a shift of 0.5 eV. In five defects' cells, a cutoff of 600 eV or four k-points moved r²SCAN's shifts by at most 0.01 eV, or 2% of their mean size. Between gases, such shifts were within about 5% of those of PySCF with all electrons, though each metal had only two or three gases. No larger cell was tried, and no second code has repeated a film.", "lab_check": "Against hydroxyls' measured O 1s shifts in eight crystalline hydroxides and oxyhydroxides, r²SCAN's were 14% (0.16 eV) off on average, mostly too small, which passes our bar of 25%. LAK's and HSE06's were 12% off. In amorphous InGaZnO₄, ZnGa₂O₄ and ZnAl₂O₄, seven separations of O 1s from a metal's line, less the same in that metal's own oxide, were 92% (0.23 eV) off in r²SCAN, which misses that bar, though the sources themselves scatter by 0.1 to 0.3 eV. The shifts of metal–metal bonds in GaSe and InSe had the right sign and were 33% too small, but are too few for a test. No shift at a vacancy or a hydride was checked.", "series": "XPS shifts: oxygen vacancies in amorphous Ga₂O₃", "cell": {"name": "cell 6, site 102", "atoms_with_no_defect": "Ga72 O108", "side_Å": 12.91, "film's_density_g/cm³": 5.26}, "charge": "+2", "metals_about_the_vacant_site_in_the_perfect_film": "Ga3", "atoms_within_4_Å_of_the_defect_or_described_below,_by_their_numbers_in_this_cell,_xyz_in_Å": "the vacant site: 0.00 0.00 0.00; O 173: 1.44 0.59 0.47; Ga 18: -0.50 -0.14 1.79; Ga 19: 1.48 -1.26 -0.10; O 154: -1.60 0.94 0.66; Ga 62: 0.61 1.86 -0.55; O 92: -0.50 1.31 -1.96; O 116: 0.87 -1.50 1.92; O 74: -1.68 -1.69 1.14; O 169: 1.78 -0.78 -1.92; O 88: 0.52 -2.83 -0.21; O 146: 0.38 1.16 2.82; O 165: -0.86 -1.63 -2.49; Ga 58: -3.03 -0.55 0.54; Ga 13: -2.31 1.37 -1.65; O 152: -0.08 3.19 0.53; Ga 5: 2.20 1.29 2.29; O 113: -3.16 -0.24 -1.30; Ga 55: 0.54 -0.70 -3.35; Ga 15: -1.91 2.91 0.87; Ga 70: -0.18 -3.19 1.67; O 174: 1.64 2.70 -1.88; O 109: 3.15 -1.91 0.52; O 114: -1.71 -0.12 3.32; Ga 35: -0.09 -3.28 -1.85", "atoms": [{"line": "O 1s of atom 173", "is": "the most changed O within 4 Å", "neighbours_(and_how_many_O_each_metal_has)": "Ga at 1.83 Å (4 O), Ga at 1.94 Å (5 O), Ga at 2.09 Å (5 O)", "from_the_defect_Å": 1.63, "in_the_perfect_film": "Ga at 1.87 Å (4 O), Ga at 1.93 Å (4 O), Ga at 1.94 Å (5 O)", "moved_from_there_Å": 1.06, "initial-state_shift_in_r²SCAN_eV": 0.65, "of_which_the_change_from_the_perfect_film_eV": 0.76, "shift_with_the_hole_eV": {"r²SCAN": 0.43, "LAK": 0.45, "HSE06": 0.45}}, {"line": "Ga 2p of atom 19", "is": "the most changed metal within 4 Å", "neighbours": "O at 1.84, 1.89, 1.91, 1.94 and 2.12 Å; nearest metal Ga at 2.84 Å", "from_the_defect_Å": 1.95, "in_the_perfect_film": "O at 1.82, 1.84, 1.90, 1.94 and 2.28 Å; nearest metal Ga at 2.90 Å", "moved_from_there_Å": 0.29, "initial-state_shift_in_r²SCAN_eV": 0.35, "of_which_the_change_from_the_perfect_film_eV": 0.51, "shift_with_the_hole_eV": {"r²SCAN": 0.35, "LAK": 0.38, "HSE06": 0.38}}], "other_atoms_within_4_Å": {"columns": "the atom (and its neighbours), its distance from the defect in Å, its initial-state shift in r²SCAN, and the change in that from the perfect film, in eV", "rows": ["Ga 18 (5 O, was 6 O) 1.86 0.08 0.49", "O 154 (Ga3, was Ga4) 1.97 -0.14 0.06", "Ga 62 (4 O, was 5 O) 2.03 0.30 0.14", "O 92 (Ga3, was Ga4) 2.42 0.33 0.14", "O 116 (Ga4) 2.59 0.15 0.44", "O 74 (Ga4, was Ga3) 2.64 -0.42 0.12", "O 169 (Ga3) 2.73 0.57 0.17", "O 88 (Ga3) 2.88 -0.18 0.23", "O 146 (Ga3) 3.08 -0.52 -0.18", "O 165 (Ga3) 3.10 0.32 0.53", "Ga 58 (5 O) 3.13 -0.27 0.11", "Ga 13 (4 O) 3.15 -0.06 0.04", "O 152 (Ga3) 3.23 0.28 0.08", "Ga 5 (5 O, was 4 O) 3.43 0.01 0.17", "O 113 (Ga3) 3.43 0.54 0.10", "Ga 55 (4 O, was 5 O) 3.47 0.48 0.25", "Ga 15 (5 O) 3.58 -0.14 0.06", "Ga 70 (6 O, was 5 O) 3.60 -0.01 0.01", "O 174 (Ga3) 3.67 0.39 -0.03", "O 109 (Ga3) 3.72 0.67 0.34", "O 114 (Ga4) 3.74 0.71 0.24", "Ga 35 (4 O, was 5 O) 3.76 -0.01 0.12"]}, "initial-state_shifts_in_r²SCAN_of_the_cell's_107_O": {"mean_change_from_the_perfect_film_of_the_14_within_4_Å_eV": 0.21, "greatest_eV": {"here": 1.02, "at_the_same_sites_in_the_perfect_film": 1.18}, "number_over_+0.8_eV": {"here": 2, "at_the_same_sites_in_the_perfect_film": 2}}, "rough_addition_to_the_shifts_beside_the_defect_if_it_were_alone,_with_no_background_or_free_carriers,_as_a_point_charge_in_the_film's_calculated_static_permittivity_eV": 0.47, "mean_seconds_for_one_hole_on_16_vCPUs,_with_the_last_two_starting_from_r²SCAN's_orbitals": {"the start in PBEsol": 268, "r²SCAN": 320, "LAK": 341, "HSE06": 2460}, "run_times": ["r²SCAN ground state, with core levels and field gradients, in VASP, 2 runs (179 to 180 atoms): 609 to 647 s each on 16 vCPUs (AMD EPYC, Intel Xeon).", "single points with a core hole in r²SCAN, then LAK, then HSE06, in VASP, 2 runs (179 atoms): 3,323 to 3,461 s each on 16 vCPUs (AMD EPYC, Intel Xeon).", "LAK ground state, with core levels and field gradients, in VASP (179 atoms): 746 s on 16 vCPUs (AMD EPYC).", "HSE06 ground state, with core levels and field gradients, in VASP (179 atoms): 3,295 s on 16 vCPUs (AMD EPYC)."]}